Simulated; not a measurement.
{"formula": "Na2Mo2O7", "space_group": "Cmce", "property": "phonon spectrum", "method": {"name": "harmonic phonons by finite displacements in r²SCAN", "program": "The DFT code for the forces and phonopy 4.13 for the interpolation, with our own scripts for the force constants and sums", "known_error": "In our tests of r²SCAN on insulators without moments, the highest optical frequency at Γ, without any longitudinal shift, was typically 1.3% from the measured one (91 crystals) and the entropy at 298 K 1.2% (62), with nine in ten within about 6 and 4%, but one soft polar mode was 30% too low."}, "notes": ["The force constants are from frozen waves at 6 distinct wavevectors, on a superlattice that is at least 13 Å across.", "The LO–TO splitting is from Born charges and ε∞ found by perturbation theory with r²SCAN.", "The optical frequencies at Γ are without the shift of the longitudinal modes.", "The sums over the modes are given whether or not the crystal survives to each temperature, and leave out anharmonicity and thermal expansion.", "An instability between the calculated wavevectors could be missed, as could a weak one to a uniform strain.", "The Debye temperature is that of a Debye spectrum with the same mean frequency, and can lie far from the usual one, which rests on the sound waves.", "The dispersion's lines are in the reciprocal axes of the conventional cell, and run from Γ up to the wave that doubles the primitive cell. A point with * is interpolated, which is least sure for the lowest branches, and can make a real mode imaginary. At ζ = 0 the longitudinal modes have their shift for that direction. Only the lowest and the highest modes are listed, and … stands for the rest.", "Wavevectors q are in the reciprocal axes of the conventional cell. After ≡ comes the shortest equivalent one.", "The remaining notes are on the crystal's structure and ground state.", "In a wide-gap oxide of Ti, V, Nb, Ta, Mo or W, the gap in r²SCAN is typically 0 to 15% below the measured edge of absorption, by our tests."], "caution": "The crystal's structure or ground state is in some doubt; see the notes after the results.", "structure": {"cell": {"a": 7.178, "b": 11.849, "c": 14.745}, "sites": [["Na", "8d", 0.2475, 0, 0], ["Na", "8f", 0, 0.1775, 0.1552], ["Mo", "8e", 0.25, 0.416, 0.25], ["Mo", "8f", 0, 0.2473, 0.9159], ["O", "8f", 0, 0.1243, 0.7184], ["O", "8f", 0, 0.1233, 0.4714], ["O", "8f", 0, 0.1394, 0.9981], ["O", "16g", 0.2001, 0.0063, 0.1619], ["O", "16g", 0.2015, 0.2334, 0.8455]], "relaxed_in": "r²SCAN", "starting_structure": "a calculated one from the Materials Project"}, "values": {"has_imaginary_modes": false, "highest_frequency_cm-1": 979, "optical_frequencies_at_gamma_cm-1": [40, 47, 51, 66, 77, 82, 84, 85, 86, 90, 92, 95, 99, 101, 111, 121, 122, 122, 122, 136, 141, 142, 145, 145, 146, 147, 152, 153, 155, 157, 159, 159, 162, 163, 167, 171, 177, 180, 185, 186, 186, 188, 190, 191, 195, 195, 196, 202, 202, 202, 204, 205, 205, 212, 213, 213, 214, 214, 217, 219, 224, 234, 235, 241, 253, 258, 261, 276, 297, 298, 299, 314, 316, 319, 325, 336, 339, 341, 345, 346, 351, 359, 360, 362, 370, 371, 373, 374, 375, 378, 379, 379, 382, 411, 412, 414, 416, 460, 461, 486, 493, 530, 530, 748, 749, 772, 775, 813, 821, 821, 841, 842, 867, 874, 883, 884, 885, 892, 894, 919, 937, 938, 939, 940, 961, 963, 963, 964, 964], "highest_longitudinal_frequency_at_gamma_cm-1": 978, "frequencies_at_zone_boundary_cm-1": {"q = (0, 0, 1/2)": [24, 24, 27, 27, 47, 47, 69, 69, 80, 80, 84, 84, 96, 96, 102, 102, 103, 103, 117, 117, 122, 122, 139, 139, 143, 143, 148, 148, 153, 153, 153, 153, 161, 161, 168, 168, 169, 169, 172, 172, 176, 176, 188, 188, 192, 192, 196, 196, 197, 197, 199, 199, 203, 203, 209, 209, 210, 210, 213, 213, 221, 221, 222, 222, 235, 235, 246, 246, 260, 260, 296, 296, 302, 302, 317, 317, 318, 318, 339, 339, 343, 343, 350, 350, 360, 360, 366, 366, 372, 372, 374, 374, 379, 379, 381, 381, 412, 412, 415, 415, 460, 460, 493, 493, 530, 530, 748, 748, 774, 774, 821, 821, 841, 841, 868, 868, 882, 882, 885, 885, 893, 893, 937, 937, 940, 940, 961, 961, 963, 963, 964, 964], "q = (1, 0, 0) ≡ (0, 1, 0)": [48, 50, 51, 59, 76, 77, 77, 82, 87, 90, 93, 95, 98, 99, 103, 103, 114, 115, 120, 121, 124, 126, 127, 131, 134, 138, 143, 149, 151, 152, 152, 154, 156, 161, 162, 162, 164, 168, 169, 170, 170, 171, 175, 178, 179, 182, 184, 186, 191, 191, 195, 196, 202, 203, 203, 209, 212, 212, 214, 215, 216, 228, 230, 231, 234, 234, 248, 252, 262, 264, 280, 293, 300, 307, 308, 321, 321, 322, 333, 340, 342, 349, 350, 351, 354, 368, 371, 372, 374, 374, 379, 381, 385, 386, 388, 391, 407, 410, 410, 410, 470, 484, 486, 492, 530, 530, 736, 737, 765, 768, 815, 834, 839, 840, 840, 843, 862, 864, 875, 898, 902, 912, 913, 928, 932, 933, 959, 960, 960, 967, 975, 978], "q = (1, 0, 1/2) ≡ (0, 1, 1/2)": [51, 51, 53, 53, 80, 80, 85, 85, 85, 85, 93, 93, 96, 96, 102, 102, 114, 114, 122, 122, 125, 125, 126, 126, 139, 139, 143, 143, 148, 148, 157, 157, 161, 161, 162, 162, 163, 163, 169, 169, 169, 169, 178, 178, 179, 179, 185, 185, 196, 196, 198, 198, 198, 198, 205, 205, 211, 211, 213, 213, 225, 225, 230, 230, 234, 234, 250, 250, 263, 263, 288, 288, 301, 301, 314, 314, 322, 322, 336, 336, 345, 345, 350, 350, 364, 364, 370, 370, 374, 374, 380, 380, 387, 387, 388, 388, 408, 408, 410, 410, 476, 476, 490, 490, 530, 530, 736, 736, 767, 767, 822, 822, 841, 841, 841, 841, 863, 863, 891, 891, 900, 900, 924, 924, 932, 932, 959, 959, 963, 963, 976, 976], "q = (1/2, 1/2, 1/2)": [54, 54, 70, 70, 75, 75, 75, 75, 82, 82, 84, 84, 102, 102, 109, 109, 113, 113, 120, 120, 138, 138, 138, 138, 142, 142, 144, 144, 153, 153, 158, 158, 160, 160, 165, 165, 169, 169, 172, 172, 182, 182, 185, 185, 186, 186, 188, 188, 193, 193, 197, 197, 201, 201, 204, 204, 208, 208, 210, 210, 225, 225, 225, 225, 255, 255, 259, 259, 279, 279, 279, 279, 328, 328, 328, 328, 332, 332, 335, 335, 343, 343, 345, 345, 362, 362, 364, 364, 371, 371, 374, 374, 383, 383, 384, 384, 409, 409, 409, 409, 444, 444, 444, 444, 712, 712, 717, 717, 795, 795, 809, 809, 837, 837, 848, 848, 875, 875, 889, 889, 913, 913, 922, 922, 934, 934, 947, 947, 965, 965, 968, 968], "q = (1/2, 1/2, 0)": [55, 55, 66, 66, 75, 75, 77, 77, 78, 78, 89, 89, 101, 101, 108, 108, 114, 114, 124, 124, 136, 136, 139, 139, 141, 141, 144, 144, 157, 157, 158, 158, 162, 162, 163, 163, 169, 169, 173, 173, 178, 178, 185, 185, 188, 188, 189, 189, 191, 191, 198, 198, 200, 200, 205, 205, 207, 207, 211, 211, 225, 225, 226, 226, 253, 253, 260, 260, 278, 278, 280, 280, 325, 325, 330, 330, 333, 333, 336, 336, 341, 341, 348, 348, 361, 361, 366, 366, 369, 369, 374, 374, 383, 383, 384, 384, 409, 409, 409, 409, 444, 444, 445, 445, 712, 712, 717, 717, 790, 790, 818, 818, 833, 833, 850, 850, 872, 872, 895, 895, 908, 908, 923, 923, 935, 935, 947, 947, 966, 966, 968, 968]}, "dispersion_cm-1": {"(ζ, 0, 0)": {"ζ = 0": [0, 0, 0, 40, 47, 51, 66, 77, 82, 85, 86, 89, 90, 92, 95, 99, 101, "…", 940, 961, 963, 963, 964, 964], "ζ = 1/2*": [52, 54, 66, 67, 67, 71, 72, 79, 79, 82, 88, 89, 91, 102, 107, "…", 949, 962, 964, 968, 972], "ζ = 1": [48, 50, 51, 59, 76, 77, 77, 82, 87, 90, 93, 95, 98, 99, 103, "…", 959, 960, 967, 975, 978]}, "(0, ζ, 0)": {"ζ = 0": [0, 0, 0, 40, 47, 51, 66, 77, 82, 84, 85, 86, 90, 92, 95, 99, 101, "…", 951, 961, 963, 963, 964, 978], "ζ = 1/2*": [21, 28, 43, 58, 63, 65, 70, 81, 83, 85, 85, 88, 94, 95, 105, "…", 961, 961, 966, 970, 979], "ζ = 1": [48, 50, 51, 59, 76, 77, 77, 82, 87, 90, 93, 95, 98, 99, 103, "…", 959, 960, 967, 975, 978]}, "(0, 0, ζ)": {"ζ = 0": [0, 0, 0, 40, 47, 51, 66, 77, 82, 84, 85, 86, 90, 92, 96, 99, 101, "…", 961, 961, 963, 963, 964, 964], "ζ = 1/4*": [12, 14, 24, 36, 38, 60, 62, 77, 77, 82, 83, 88, 90, 92, 99, "…", 961, 961, 963, 963, 964, 964], "ζ = 1/2": [24, 24, 27, 27, 47, 47, 69, 69, 80, 80, 84, 84, 96, 96, 102, 102, 103, 103, 117, 117, 122, 122, 139, 139, 143, 143, 148, 148, 153, 153, "…", 937, 937, 940, 940, 961, 961, 963, 963, 964, 964]}}, "density_of_states": {"bin_width_cm-1": 50, "percent_of_modes": [1, 9, 11, 18, 10, 6, 8, 9, 4, 2, 0, 0, 0, 0, 2, 1, 4, 4, 5, 4]}, "mean_frequency_cm-1": 362, "mean_frequency_by_element_cm-1": {"Na": 173, "Mo": 282, "O": 439}, "debye_temperature_of_the_mean_frequency_K": 694, "widest_gap_cm-1": 37, "branch_groups": [{"branches": 96, "range_cm-1": [0, 391], "kinetic_energy_percent": {"O": 55, "Na": 25, "Mo": 20}}, {"branches": 4, "range_cm-1": [406, 416], "kinetic_energy_percent": {"O": 96}}, {"branches": 4, "range_cm-1": [439, 493], "kinetic_energy_percent": {"O": 72, "Mo": 27}}, {"branches": 4, "range_cm-1": [530, 749], "kinetic_energy_percent": {"O": 89, "Mo": 11}}, {"branches": 24, "range_cm-1": [765, 979], "kinetic_energy_percent": {"O": 86, "Mo": 14}}], "zero_point_energy_meV_per_atom": 67.3, "vibrational_free_energy_meV_per_atom": {"50 K": 67, "100 K": 65, "200 K": 54, "298 K": 34, "600 K": -60, "1000 K": -241}, "vibrational_entropy_J_per_K_mol_atoms": {"50 K": 1.8, "100 K": 6.3, "200 K": 15.3, "298 K": 22.2, "600 K": 37.0, "1000 K": 49.0}, "isochoric_heat_capacity_J_per_K_mol_atoms": {"50 K": 3.8, "100 K": 9.6, "200 K": 15.9, "298 K": 19.0, "600 K": 22.8, "1000 K": 24.1}, "isochoric_specific_heat_at_298_K_J_per_g_K": 0.597, "mean_on_site_force_constant_N_per_m": {"Na": 44, "Mo": 873, "O": 261}, "rms_displacement_along_one_axis_at_298_K_Å": {"Na": 0.128, "Mo": 0.09, "O": 0.119}, "rms_displacement_along_one_axis_at_0_K_Å": {"Na": 0.069, "Mo": 0.037, "O": 0.064}, "rms_displacement_by_axis_at_298_K_Å": {"Na": {"a": 0.12, "b": 0.127, "c": 0.136}, "Mo": {"a": 0.08, "b": 0.09, "c": 0.099}, "O": {"a": 0.111, "b": 0.119, "c": 0.126}}}, "measured": ["Measured: heat capacity 217.15 J/(mol K) (298 K).", "Measured: standard entropy 22.78 J/(K·mol of atoms) (298 K).", "Measured: standard entropy 250.6 J/(mol K) (298 K)."], "ground_state": {"method": "r²SCAN", "program": "dft", "energy_above_hull_meV_per_atom": 0, "magnetic_order": "none"}, "notes_on_the_results": {"notes": ["The zone's boundary is listed only where a wave doubles the cell. The softest mode there has 54% of its kinetic energy on Mo, 33% on O and 12% on Na, and moves the atoms mostly along b.", "The remaining notes are on the crystal's structure and ground state.", "Learned potentials relaxed some other structures of this formula and put them higher, and DFT didn't calculate them, so one may still be lower."]}, "run_times": {"this_property": ["r²SCAN single point (44 atoms, 24 k-points): 73 s on 4 vCPUs (Intel Xeon).", "r²SCAN single point, 165 runs: from 11 s (44 atoms, 24 k-points) to 1.8 min (88 atoms, 12 k-points) on 16 vCPUs, summing to 1.9 h.", "r²SCAN DFPT permittivity and Born charges with their ground state (44 atoms, 16 k-points, further k-points of its own for the field's response): 43 s on 16 vCPUs (Intel Xeon).", "phonopy, phonon spectrum and thermal properties from given force constants (44 atoms): 22 s on 4 vCPUs (Intel Xeon).", "phonopy, phonon density of states from given force constants (44 atoms): 4 s on 4 vCPUs (Intel Xeon).", "phonopy, phonon dispersion from given force constants (44 atoms): 3 s on 4 vCPUs (Intel Xeon).", "Together these used 31 vCPU-hours."]}}